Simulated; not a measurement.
{"formula": "Rh4SiB", "space_group": "C2/c", "property": "plasma frequency and Fermi velocity", "method": {"name": "r²SCAN", "program": "The DFT code and BoltzTraP2 26.3.1", "known_error": "In our tests on 28 metals, its plasma frequencies missed the measured ones by 13% in the median and were mostly too high, most of all in the magnets Fe and FeSn, at 1.7 and 2.6 times the measured."}, "notes": ["BoltzTraP2 interpolated the bands from 2759 irreducible k-points. The sums over the Fermi surface are at 300 K, without spin–orbit coupling. The plasma frequency is Drude's, unscreened. All electrons are taken to have one mean free path λ, which isn't calculated. Correlations that make electrons heavier are left out."], "values": {"plasma_frequency_eV": 4.05, "rms_fermi_velocity_1e5_m_per_s": 3.91, "resistivity_times_mean_free_path_1e-16_ohm_m2": 12.9, "lowest_plasma_frequency_eV": 3.82, "highest_plasma_frequency_eV": 4.44, "resistivity_times_mean_free_path_along_best_axis_1e-16_ohm_m2": 11.2, "resistivity_times_mean_free_path_along_worst_axis_1e-16_ohm_m2": 14.3}, "structure": {"cell": {"a": 6.98, "b": 10.973, "c": 5.323, "beta": 129.28}, "sites": [["Rh", "8f", 0.1795, 0.2326, 0.1988], ["Rh", "8f", 0.2441, 0.02, 0.738], ["Si", "4e", 0, 0.6279, 0.25], ["B", "4e", 0, 0.0927, 0.25]], "relaxed_in": "r²SCAN", "starting_structure": "a calculated one from the Alexandria database"}, "ground_state": {"method": "r²SCAN", "program": "dft", "energy_above_hull_meV_per_atom": 42, "magnetic_order": "none"}, "notes_on_the_results": {"notes": ["The plasma frequency is 4.44 eV at 17° from the normal to the bc plane, 3.85 along b and 3.82 at 17° from c, with a root mean square of 4.05. On their own k-mesh, these sums have 0.54 states per eV and atom at the Fermi level.", "The resistivity times λ is 11.2 × 10⁻¹⁶ Ω m² at 18° from the normal to the bc plane, 13.6 along b and 14.3 at 18° from c, with a harmonic mean of 12.9."]}, "run_times": {"this_property": ["r²SCAN single point with band energies, 9 runs (12 atoms, 288 k-points): from 13 s (bands at 151 k-points) to 24 s (bands at 919 k-points) on 16 vCPUs, summing to 2.7 min.", "BoltzTraP2, band interpolation and Boltzmann transport, 4 runs (12 atoms, 8 bands): from 5 s (151 irreducible k-points) to 48 s (2,759 irreducible k-points) on 4 vCPUs (AMD EPYC), summing to 66 s.", "Together these used 47 vCPU-minutes."]}}